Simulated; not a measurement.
{"property": "capture of carriers at a defect's level", "host": "4H-SiC", "formula": "SiC", "space_group": "P6_3mc", "defect": "Al on a site of Si next to F on a site of C", "symbol": "Al_Si–F_C", "level": "(+1/0)", "lies_on": "the hexagonal site of Si and the quasi-cubic site of C", "series": ["Capture at the levels of Al_Si–F_C in 4H-SiC", "Capture at the (+1/0) level of Al_Si in 4H-SiC, alone and with a neighbouring defect", "Capture at the (+1/0) level of F_C in 4H-SiC, alone and with a neighbouring defect"], "method": "Every value is calculated by DFT, and not measured, in our plane-wave PAW DFT code. Each is under its method's name: the screened hybrid HSE06; DD-r²SCAN, which is r²SCAN with a share of 1/ε∞ = 0.151 of unscreened exact exchange; the middle-range hybrid HISS; or plain r²SCAN, whose gap is too narrow. The cell has 160 sites, on r²SCAN's lattice, with a shifted 2×2×2 k-mesh and smooth cutoffs centred on 510 eV (HSE06 and HISS) and 570 eV (DD-r²SCAN and r²SCAN). Each charge's start came from a search of many sites, shapes and spins in r²SCAN and HSE06, on an earlier build. HSE06 relaxed those starts. To find two states that a downhill path joins, one charge's structure is then given the other charge and relaxed. Each method relaxed both states at those spins, and followed each along the line through the minima, with closed shells kept unpolarised. Lower electronic states were searched for at both minima's structures, and not at the other points. The points take a looser SCF tolerance than the default, which moved a test's energy by under 0.2 meV. Where the carrier leaves its orbital on the defect, the difference of the two curves is extended as a straight line. Levels have Kumagai and Oba's correction (Phys. Rev. B 89, 195205), and count from that method's own band edges. The ions beyond the cell are added, as a second vibration that a point charge displaces, to the relaxation energies, Huang–Rhys factors, light, barriers and cross-sections. Cross-sections follow Alkauskas, Yan and Van de Walle (Phys. Rev. B 90, 075202), on each method's anharmonic curves. All take HSE06's electron–phonon coupling with the bands within 26 meV of the edge, uncorrected for the cell's charge, and a point charge's Sommerfeld factor at HSE06's harmonic mean mass. That analysis is by our own code. There is no spin–orbit coupling, dispersion term, vibrational entropy or narrowing of the gap by vibrations.", "lab_check": {"result": "This kind missed most of the marks that were set before it was compared with measurements. Only its levels passed. The figures are HSE06's, mostly for Si, Ge and GaN, and no gate oxide or silicon nitride was checked.", "levels": "Passed in HSE06 and DD-r²SCAN, and missed in the other two. 55 of 57 were found, and missed by 0.13 eV on average (10% of the gap), and by up to 0.67. DD-r²SCAN's missed by 0.13, HISS's by 0.18 and r²SCAN's by 0.28. Differences within a host missed by 0.14 eV, which is 90% of their mean size, though those over 0.2 eV had the right sign in 93% of pairs. The only three in oxides (Ga₂O₃ and ZnO) were all about 0.4 eV too shallow (34 to 71% of their depth). HSE06's gaps of GaN and AlN are 8% too narrow, and the other hybrids' 5 to 16% too wide. Oxides' gaps may be further off.", "relaxation_energies": "Missed. 20 were too large by 0.17 eV on average (53% of the measured mean), as an offset and not a factor, and the other hybrids' were larger still. In GaN about 0.07 eV of that comes from how the measured ones are defined. Changes within a host were good to 28%, and those over 0.1 eV had the right sign in 96% of pairs. Ten phonon energies were 37% too low, largely as they leave out the ions beyond the cell.", "light": "Missed. All 16 energies were too low, by 0.45 eV on average (17%; DD-r²SCAN's missed by 12% and HISS's by 11%) and by up to 1.3 in ZnO, though changes over 0.2 eV within a host all had the right sign. Ten widths in GaN were within 11% on average, but their order was unreliable.", "cross_sections": "Missed badly. 30 of 44 got a value. The 16 that release under three times their relaxation energy were off by a median factor of 10, and by up to 10⁵. The other 14 were off by a median factor of about 6,000, and by up to 10¹⁰ or more, nearly all too low, as were all 7 at attractive centres.", "barriers": "Missed. The cross-sections' own had a value for only 11, which missed by 0.02 eV on average, or as much as their size. Of the 16 classical barriers on the curves, 8 were under 0.1 eV, and the rest were 0.12 to 2.3 eV. So a high barrier or a small cross-section here doesn't show that the real capture is slow."}, "known_error": "A random sample, of 69 levels of 25 defects, was repeated in HSE06 in a cell about twice as large, at one k-point. In gaps over 2 eV the levels moved by 0.3% of the gap on average, the relaxation energies by 1.5% of their mean and the barriers by 5% of theirs. In narrower gaps those were 1.3%, 7% and 27%, the last mostly in a few cases. Cross-sections typically moved under twofold, but at worst by over 10⁵ (in Ge). By the later, fuller set of those repeats, about one in nine distances between the minima, and one in seven Huang–Rhys factors, moved by 10% or more. Searching 26 crossings in all coordinates changed their barriers by about 20% of their mean, and lowered 5 by over 0.1 eV. In a small cell, VASP's HSE06 repeated 172 sums of the two relaxation energies to 0.3% of their mean in the wider gaps, and to 0.5% in the narrower. In one more it ended in another electronic state, and was 55% higher. A barrier that rests on an extended curve is rough. Searching 61 defects again, with three times the random moves, found a lower state at 7 of their 183 stable charges (4%).", "definitions": "Q is the mass-weighted distance along the straight line from the higher charge's minimum (x = 0) to the lower's (x = 1). A charge's relaxation energy is its energy at the other's structure above its own minimum. Its phonon energy is from the cell's curvature along Q about that minimum, and its Huang–Rhys factor counts the phonons in its relaxation. A barrier on the curves is the least classical energy at which the two states meet, with the carrier at its band's edge. Tunnelling or a crossing off the line can make a real activation energy far lower, and a repulsive centre's field adds to it. Marcus's is (released − λ)²/4λ, for the mean relaxation energy λ, where the two are within twofold. A capture is inverted if it releases more than the final charge's relaxation energy. Light's energies are vertical ones, between the level and that band's edge. They're given where they lie in the gap and both charges keep the carrier on the defect, and don't show that it glows. A width is at half height, for a Gaussian. It takes one vibration along the line for all those in the cell, and so is narrower than they would give wherever soft and stiff ones both take part. A cross-section is for direct capture by many phonons alone, into one final structure, and is the coefficient over √(3kT/m), with the density-of-states mass. It leaves out capture through excited or hydrogen-like states, other vibrations, Auger capture and light, so a real one can be far larger. The carrier is taken to be in its band, though many oxides trap holes by themselves. A host's atom between the sites, with an empty site beside it, has sometimes just swung aside by about 1 Å, with its bonds whole. A small v is a vacancy.", "notes_with_values_in_HSE06_unless_they_name_another_method": ["Some of these results are doubtful; see the notes after them."], "band_gap_eV": {"HSE06": 3.14, "DD-r²SCAN": 3.5, "HISS": 3.68, "r²SCAN": 2.61}, "level_above_valence_band_eV": {"HSE06": 1.36, "DD-r²SCAN": 1.52, "HISS": 1.69, "r²SCAN": 1.02}, "distance_between_the_minima_u½Å": {"HSE06": 3.0, "DD-r²SCAN": 2.79, "HISS": 3.01, "r²SCAN": 2.84}, "longest_move_of_an_atom_Å": {"HSE06": 0.36, "DD-r²SCAN": 0.32, "HISS": 0.35, "r²SCAN": 0.34}, "part_of_each_relaxation_energy_from_ions_beyond_the_cell_eV": 0.09, "states": [{"charge": 1, "net_spin_μB": 1, "structure_in_HSE06": "One F lies 0.52 Å from a 4-fold site of C, with 1 Si at 1.76 Å and 1 Al at 1.95 Å. One Al lies on a 4-fold site of Si, with 3 C at 1.93 to 1.95 Å and 1 F at 1.95 Å. Those two atoms are 1.95 Å apart.", "relaxation_energy_eV": {"HSE06": 1.08, "DD-r²SCAN": 1.09, "HISS": 1.21, "r²SCAN": 1.0}, "phonon_energy_meV": {"HSE06": 27, "DD-r²SCAN": 30, "HISS": 28, "r²SCAN": 27}, "Huang_Rhys_factor": {"HSE06": 38.0, "DD-r²SCAN": 35.0, "HISS": 40.0, "r²SCAN": 34.0}}, {"charge": 0, "net_spin_μB": 0, "structure_in_HSE06": "One F lies 0.87 Å from a 4-fold site of C, with 1 Si at 1.69 Å and 1 Al at 1.86 Å. One Al lies on a 4-fold site of Si, with 1 F at 1.86 Å and 3 C at 1.93 to 1.95 Å. Those two atoms are 1.86 Å apart.", "relaxation_energy_eV": {"HSE06": 0.8, "DD-r²SCAN": 0.8, "HISS": 0.91, "r²SCAN": 0.72}, "phonon_energy_meV": {"HSE06": 33, "DD-r²SCAN": 34, "HISS": 35, "r²SCAN": 33}, "Huang_Rhys_factor": {"HSE06": 22.0, "DD-r²SCAN": 21.0, "HISS": 24.0, "r²SCAN": 20.0}}], "electron_capture": {"reaction": "Al_Si–F_C(+1) + e⁻ → Al_Si–F_C(0)", "centre": "attractive", "energy_released_eV": {"HSE06": 1.78, "DD-r²SCAN": 1.98, "HISS": 1.99, "r²SCAN": 1.58}, "barrier_on_the_curves_eV": {"HSE06": "not found, as the level stops moving", "DD-r²SCAN": "not found, as the level stops moving", "HISS": "not found, as the level stops moving", "r²SCAN": "not found, as the level stops moving"}, "Marcus's_barrier_eV": {"HSE06": 0.19, "DD-r²SCAN": 0.29, "HISS": 0.21, "r²SCAN": 0.15}, "emitted_light_eV": {"HSE06": 0.98, "DD-r²SCAN": 1.18, "HISS": 1.08, "r²SCAN": 0.86}, "its_width_at_0_K_eV": {"HSE06": 0.33, "DD-r²SCAN": 0.34, "HISS": 0.35, "r²SCAN": 0.32}, "absorbed_light_that_frees_the_carrier_eV": {"HSE06": 2.86, "DD-r²SCAN": 3.07, "HISS": 3.2, "r²SCAN": 2.58}, "no_cross_section": "The curves give none."}, "hole_capture": {"reaction": "Al_Si–F_C(0) + h⁺ → Al_Si–F_C(+1)", "centre": "neutral", "energy_released_eV": {"HSE06": 1.36, "DD-r²SCAN": 1.52, "HISS": 1.69, "r²SCAN": 1.02}, "barrier_rests_on_an_extended_curve_in": "HSE06, DD-r²SCAN and HISS", "barrier_on_the_curves_eV": {"HSE06": 0.02, "DD-r²SCAN": 0.05, "HISS": 0.05, "r²SCAN": 0.0}, "Marcus's_barrier_eV": {"HSE06": 0.05, "DD-r²SCAN": 0.09, "HISS": 0.1, "r²SCAN": 0.01}, "emitted_light_eV": {"HSE06": 0.28, "DD-r²SCAN": 0.43, "HISS": 0.49}, "absorbed_light_that_frees_the_carrier_eV": {"HSE06": 2.16, "DD-r²SCAN": 2.32, "HISS": 2.6, "r²SCAN": 1.75}, "direct_multiphonon_cross_section_at_300_K_cm²": {"HSE06": 4.9e-15, "DD-r²SCAN": 2.1e-15, "HISS": 2e-15, "r²SCAN": 7.7e-15}, "its_range_among_the_hybrids_in_decades": 0.4, "in_HSE06": {"coupling_eV_per_u½Å": 0.018, "coupling_taken_at": "Al_Si–F_C(+1)", "Sommerfeld_factor_at_300_K": 1.0, "coefficient_at_300_K_cm³_per_s": 4.5e-08, "cross_section_cm²": {"150 K": 6.2e-15, "450 K": 4.2e-15}, "its_activation_energy_near_300_K_eV": -0.01}}, "agreement_between_methods": {"the_level_lies": {"in the gap's lower half": "HSE06, DD-r²SCAN, HISS and r²SCAN"}, "the_electron's_capture_is": {"inverted": "HSE06, DD-r²SCAN, HISS and r²SCAN"}, "the_hole's_capture_is": {"inverted": "HSE06, DD-r²SCAN, HISS and r²SCAN"}, "range_of_λ_among_the_hybrids_as_percent_of_its_mean": 12}, "atoms_in_HSE06": {"orbital_that_takes_the_carrier": "By Löwdin's projections at x = 0.5 and one k-point, which can make like atoms differ, it has 28% on Si3 (mostly p) and 27% on Si2 (mostly p), and 7% on the half of the atoms that is furthest from the defect.", "bonds_and_near_distances_that_change_most_Å_from_+1_to_0": ["Si2–Si3 3.46 → 2.86", "Si2–C4 1.847 → 1.962", "Si3–C5 1.849 → 1.959", "F1–Al1 1.952 → 1.860", "Si1–F1 1.764 → 1.693", "C7–Si3 1.833 → 1.871", "Si2–C6 1.829 → 1.867"], "columns": "atom | place at x = 0, in Å from the defect's middle | move to x = 1, in Å | moments at x = 0 and 1, in μB | Bader charges likewise", "nearest_atoms": ["F1 | 0.70 -0.41 -0.54 | -0.25 0.15 -0.20 | 0.08 0.00 | -1.00 -1.01", "Al1 | -0.70 0.41 0.54 | -0.02 0.01 0.00 | 0.03 0.00 | 2.39 2.40", "Si1 | 0.92 -0.53 -2.28 | -0.03 0.02 -0.07 | 0.02 0.00 | 2.96 2.97", "C1 | -0.56 2.20 -0.16 | -0.02 0.01 0.00 | 0.00 0.00 | -2.92 -2.91", "C2 | -2.19 -0.60 -0.16 | -0.03 0.01 0.00 | 0.00 0.00 | -2.91 -2.91", "C3 | -0.54 0.32 2.47 | 0.01 0.00 0.01 | 0.01 0.00 | -2.91 -2.91", "Si2 | 1.00 -2.57 0.64 | 0.12 0.28 0.00 | 0.20 0.00 | 2.54 2.14", "Si3 | 2.73 0.43 0.64 | -0.17 -0.24 0.00 | 0.22 0.00 | 2.51 2.13", "C4 | -0.56 -3.20 -0.12 | 0.07 0.08 0.01 | 0.01 0.00 | -2.85 -2.78", "C5 | 2.50 2.10 -0.12 | -0.03 -0.10 0.01 | 0.01 0.00 | -2.85 -2.79", "C6 | 2.53 -3.22 -0.12 | 0.02 -0.01 0.01 | 0.03 0.00 | -2.87 -2.87", "C7 | 4.07 -0.56 -0.12 | 0.02 -0.02 0.01 | 0.03 0.00 | -2.87 -2.87"]}, "curves_in_HSE06": {"columns": "x | Q in u½Å | the cell's energy in eV above its own minimum, of Al_Si–F_C(+1) | of Al_Si–F_C(0). Brackets mark a point that the curve leaves out, as one charge's electrons are changing their state there or before it, and a dash one that wasn't obtained.", "points": ["-1.70 | -5.11 | 2.618 | (3.768)", "-1.33 | -4.00 | 1.456 | (2.632)", "-0.93 | -2.79 | 0.641 | 1.795", "-0.40 | -1.21 | 0.113 | 1.108", "0.00 | 0.00 | 0.000 | 0.707", "0.25 | 0.75 | 0.052 | 0.462", "0.50 | 1.50 | 0.225 | 0.237", "0.75 | 2.25 | 0.538 | 0.067", "1.00 | 3.00 | 0.993 | 0.000", "1.37 | 4.13 | (1.762) | 0.194", "1.64 | 4.93 | – | 0.635", "1.92 | 5.76 | – | 1.441", "2.18 | 6.54 | – | 2.656"]}, "host_crystal": {"primitive_cell_Å": ["3.0779 0.0000 0.0000", "-1.5390 2.6655 0.0000", "0.0000 0.0000 10.0772"], "supercell_matrix": [[0, 4, 0], [2, -1, -1], [-5, -2, 0]], "nearest_image_Å": 12.3, "means_over_directions_in_r²SCAN": {"optical_permittivity": 6.64, "static_permittivity": 10.0, "mean_longitudinal_optical_phonon_meV": 121}, "masses_of_one_band_and_valley_in_HSE06": {"electron": {"density_of_states": 0.35, "harmonic_mean": 0.34}, "hole": {"density_of_states": 1.6, "harmonic_mean": 0.68}}}, "notes_on_the_results": {"notes_with_values_in_HSE06_unless_they_name_another_method": ["Al_Si–F_C(+1) is never the lowest charge (a negative U), by at least 0.12 eV: +2 and 0 are equal at 1.48 eV from the valence band's edge.", "In HSE06, DD-r²SCAN, HISS and r²SCAN the level stops moving along the line before it reaches the conduction band. An excited state, which an extended curve may follow, or other motions could still take it there, so this doesn't show that electrons are captured slowly."]}, "run_times": ["HSE06 relaxation and search for lower electronic states in our DFT code, 3 runs (160 atoms): 27 to 37 s each on one H100.", "HSE06 in our DFT code: both charges' relaxations, the points of both curves, and the searches for lower electronic states (160 atoms): 197 s on one H100.", "HSE06 relaxation of the perfect supercell, and band edges in the primitive cell, in our DFT code (160 atoms): 17 s on one H200.", "HSE06 electron–phonon couplings with the band edges in our DFT code (160 atoms): 139 s on one H100.", "DD-r²SCAN in our DFT code: both charges' relaxations, the points of both curves, and the searches for lower electronic states (160 atoms): 336 s on one H100.", "DD-r²SCAN relaxation of the perfect supercell, and band edges in the primitive cell, in our DFT code (160 atoms): 17 s on one H200.", "HISS in our DFT code: both charges' relaxations, the points of both curves, and the searches for lower electronic states (160 atoms): 291 s on one H100.", "HISS relaxation of the perfect supercell, and band edges in the primitive cell, in our DFT code (160 atoms): 24 s on one H200.", "r²SCAN in our DFT code: both charges' relaxations, the points of both curves, and the searches for lower electronic states (160 atoms): 1,266 s on 32 vCPUs (Intel Xeon 6975P-C).", "r²SCAN relaxation of the perfect supercell, and band edges in the primitive cell, in our DFT code (160 atoms): 28 s on 32 vCPUs (AMD EPYC)."]}